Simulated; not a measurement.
{"formula": "KFeTiS3", "space_group": "Cmcm", "property": "altermagnetism and spin splitting", "method": {"name": "r²SCAN", "program": "dft", "known_error": "Its classing of a given order agreed with a second analysis for all 137 antiferromagnets in our tests, so it is as sure as the calculated order and structure."}, "notes": ["These values belong to the calculated collinear order, which may well not be the real one, and another order would have others.", "The remaining notes are on the crystal's structure and ground state.", "r²SCAN's large moments can open a gap in a chalcogenide or pnictide of Fe, Co or Ni that is really a metal, as FeSe is, though a real gap may also be over twice as wide.", "r²SCAN can choose the wrong magnetic order, or give one to a crystal that really has none.", "r²SCAN puts the magnetic metals Cr, Fe and Co too low in energy beside many of their compounds, so this crystal's energy above the hull may be too high."], "values": {"is_altermagnet": false, "largest_spin_moment_within_a_sphere_μB": 3.02}, "structure": {"cell": {"a": 3.615, "b": 14.346, "c": 9.49}, "sites": [["K", "4c", 0, 0.2533, 0.25], ["Fe", "4c", 0, 0.5284, 0.25], ["Ti", "4a", 0, 0, 0], ["S", "4c", 0, 0.9335, 0.25], ["S", "8f", 0, 0.3847, 0.5532]], "relaxed_in": "r²SCAN", "starting_structure": "a calculated one from the Alexandria database"}, "ground_state": {"method": "r²SCAN", "program": "dft", "energy_above_hull_meV_per_atom": 3, "magnetic_order": "antiferromagnetic"}, "notes_on_the_results": {"notes": ["In the calculated order, spins are opposed in all of the Fe–Fe pairs at 3.62 Å and in all at 4.81 Å. The real crystal's pattern can be another.", "It isn't an altermagnet, since a translation takes one spin's atoms to the other's, which makes the two spins' bands the same at every k-point. None of the orders that were searched is one."]}}